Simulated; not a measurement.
{"formula": "Sm2SeCl4", "space_group": "C2/c", "property": "effective masses", "method": {"name": "r²SCAN+rVV10 without spin–orbit coupling or phonons, as the bare bands' conductivity masses, averaged over each edge's carriers at 300 K", "program": "Our DFT code and BoltzTraP2 26.3.1", "known_error": "We have no test with 4f electrons in the core, and in our tests against HSE06 with spin–orbit coupling, r²SCAN's mean masses were 8% off for the electrons of 12 semiconductors and 13% off for the holes of nine, which were mostly too light."}, "notes": ["A carrier's mass is the harmonic mean over directions.", "The distance to the next band is the least at one k-point, among the states within 0.1 eV of the edge.", "Real 4f levels, which are left out, can lie within the gap, and then take the place of a band edge.", "Coordinates of k are in the reciprocal axes of the conventional cell.", "The remaining notes are on the crystal's structure and ground state.", "Sm is calculated as trivalent, with its 4f electrons held in the core, so their moment and levels are left out. Its PAW file is pslibrary's, regenerated with an added f projector that was set by agreement with VASP.", "Sm's empty 4f level may really lie below the conduction band, and narrow the gap.", "The gap in r²SCAN+rVV10 is usually too narrow, unless a real 4f level lies inside it."], "values": {"electron_mass_mₑ": 2.4, "electron_masses_by_direction_mₑ": {"at 26° from [101]": 1.6, "along b": 2.0, "at 14° from [10−1]": 7.1}, "electron_density_of_states_mass_mₑ": 7.7, "effective_density_of_conduction_states_at_300_K_per_cm3": 5.4e+20, "conduction_bottom_at": "zone-boundary point k = (0.5, 0.5, 0)", "distance_to_the_next_conduction_band_eV": 0.0, "hole_mass_mₑ": 2.1, "hole_masses_by_direction_mₑ": {"along c": 0.78, "along b": 11, "normal to the bc plane": 22}, "hole_density_of_states_mass_mₑ": 6.2, "effective_density_of_valence_states_at_300_K_per_cm3": 3.9e+20, "valence_top_at": "Γ", "distance_to_the_next_valence_band_eV": 0.0}, "structure": {"cell": {"a": 15.435, "b": 6.418, "c": 7.115, "beta": 97.36}, "sites": [["Sm", "8f", 0.1117, 0.2119, 0.0826], ["Se", "4e", 0, 0.9238, 0.25], ["Cl", "8f", 0.0894, 0.3994, 0.4206], ["Cl", "8f", 0.2218, 0.0753, 0.8242]], "relaxed_in": "r²SCAN+rVV10", "starting_structure": "a calculated one from the Open Quantum Materials Database"}, "ground_state": {"method": "r²SCAN+rVV10", "program": "our DFT code", "energy_above_hull_meV_per_atom": 20, "magnetic_order_without_4f_moments": "none"}, "run_times": {"this_property": ["Our DFT code, r²SCAN+rVV10 single point with band energies, 6 runs (14 atoms, 30 k-points): from 6 s (bands at 30 k-points) to 29 s (bands at 320 k-points) on 16 vCPUs (AMD EPYC), summing to 89 s.", "Our DFT code, r²SCAN+rVV10 single point with band energies (14 atoms, 30 k-points, bands at 2 k-points): 17 s on 4 vCPUs (AMD EPYC).", "BoltzTraP2, band interpolation and Boltzmann transport (14 atoms, 7 bands, 584 irreducible k-points): 18 s on 4 vCPUs (AMD EPYC).", "Together these used 26 vCPU-minutes."]}}